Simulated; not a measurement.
{"formula": "MgInMoO4", "space_group": "Imma", "property": "magnetic ordering temperature, exchange couplings and magnons", "method": {"name": "r²SCAN linear response, with a classical Monte Carlo", "program": "The DFT code and UppASD 6.0.2", "known_error": "On insulators it came within a fifth of the measured ordering temperature for 10 of 16 in our first test, but within a quarter for only 3 of 11 in a second, where it gave 0.5 to 5 times the measured one."}, "notes": ["The spins are turned slightly, with all the electrons free to relax, and the energy is mapped on E = −Σ J e·e over pairs of unit vectors, so a positive J favours parallel spins.", "The response is on a k-mesh of 64 points, with 292 empty bands and a smearing of 0.05 eV.", "The response leaves out the U with which the crystal was relaxed.", "The Curie–Weiss temperature is much rougher than an ordering temperature, and can have the wrong sign where couplings compete.", "A coupling's neighbours are the number of such pairs that an atom of its first site has, on average.", "With the same couplings, quantum spins S would have mean-field and Curie–Weiss temperatures (S + 1)/S times as large as these classical ones.", "The remaining notes are on the crystal's structure and ground state.", "The gap in r²SCAN+U may be too narrow, but a U on Mo or W can also open a gap in a crystal that is really a metal.", "r²SCAN+U can choose the wrong magnetic order, or give one to a crystal that really has none."], "caution": "Some of these results are doubtful; see the notes after them.", "structure": {"cell": {"a": 6.344, "b": 6.128, "c": 8.976}, "sites": [["Mg", "4e", 0, 0.25, 0.6245], ["In", "4c", 0.25, 0.25, 0.25], ["Mo", "4a", 0, 0, 0], ["O", "8h", 0, 0.0089, 0.2393], ["O", "8i", 0.2397, 0.25, 0.0063]], "relaxed_in": "r²SCAN+U (U = 2.7 eV on Mo)", "starting_structure": "a calculated one from the Alexandria database"}, "values": {"neel_temperature_K": null, "mean_field_temperature_K": 744, "curie_weiss_temperature_K": -642, "model_keeps_the_order": true, "magnon_bandwidth_meV": 151, "fastest_magnon_speed_km_per_s": 72, "mean_spins_with_what_they_induce_μB": {"Mo": 2.76}, "chief_couplings": [{"pair": "Mo–Mo", "distance_Å": 3.06, "neighbours": 2, "spins": "opposed", "J_meV": -87.4}, {"pair": "Mo–Mo", "distance_Å": 6.13, "neighbours": 2, "spins": "parallel", "J_meV": 7.5}, {"pair": "Mo–Mo", "distance_Å": 6.29, "neighbours": 4, "spins": "half opposed", "J_meV": -0.5}, {"pair": "Mo–Mo", "distance_Å": 6.29, "neighbours": 4, "spins": "half opposed", "J_meV": -0.2}]}, "ground_state": {"method": "r²SCAN+U", "program": "dft", "energy_above_hull_meV_per_atom": 28, "magnetic_order": "antiferromagnetic"}, "notes_on_the_results": {"notes": ["In this calculation it is an insulator.", "All of one atom's couplings add up to: Mo +192 meV. In such a sum each counts as positive where it favours this order. The model fades them out between 7 and 14 Å, and each sum is of the faded ones, though the chief couplings are given whole. In the model, parallel spins lie 179 meV per spin above this order, with the structure held.", "This order isn't quite stable in the model, but cooling it in UppASD finds nothing that is lower by a thousandth of its energy.", "In a classical Monte Carlo (UppASD) it orders at 70 K, against 744 K in mean field. Its couplings of over a twentieth of the strongest join the spins only into chains. The Monte Carlo's figure then rests on what little holds the order together, and on the shape of the sample that was simulated, so it isn't given as a value. Whether and where the real crystal orders would also depend on quantum fluctuations and on the anisotropy, which is left out.", "The magnons are from linear spin-wave theory without anisotropy. The long waves' speed in the slowest direction couldn't be settled.", "The remaining notes are on the crystal's structure and ground state.", "A U works against bonds between atoms of Mo or W, and favours moments in their place. In this crystal, atoms of Mo or W have moments, and their polyhedra share edges or faces. Not all such neighbours really bond. But if these do, their moments, their couplings and the gap may be false, and a form with shorter bonds may be more stable. An oxide may also seem much more stable than it is: of 36 with such moments, the U lowered the energy above the hull in 28, and by over 100 meV per atom in 11."]}, "run_times": {"this_property": ["r²SCAN single point (28 atoms, 64 k-points, spin-polarised, light settings): 8 s on 16 vCPUs (AMD EPYC).", "r²SCAN single point with exchange couplings (28 atoms, 64 k-points, spin-polarised): 6.3 min on 16 vCPUs (AMD EPYC).", "UppASD, classical Heisenberg Monte Carlo temperature scan with the model's ground state and spin waves (4 spins and 268 couplings per cell, supercells of some thousands of spins): 20 s on 16 vCPUs (Intel Xeon).", "Together these used 1.8 vCPU-hours."]}}